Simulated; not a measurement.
{"formula": "C11H10Br2N4", "space_group": "C2/c", "property": "refractive index and optical absorption", "method": {"name": "r²SCAN+rVV10 by independent particles, moved to HSE06's gap, without excitons, local fields, phonons or spin–orbit coupling", "program": "dft", "known_error": "In our tests on three crystals of molecules or rare-gas atoms the refractive index was 6 to 9% too high, partly because their relaxed cells are denser than the measured ones."}, "notes": ["Local fields, which are strong in a molecule or a molecular ion, would lower the index most along its bonds, and can halve the birefringence.", "The onsets rest on HSE06's gap, which is too narrow in such crystals, and leave out excitons, which lower a real edge and so take back much of that error, or reverse it. In our two tests, that gap lay 0.3 and 0.4 eV above the measured edge of absorption.", "Coordinates of k are in the reciprocal axes of the conventional cell.", "The remaining notes are on the crystal's structure and ground state.", "In a crystal of molecules, the gap in r²SCAN+rVV10 was typically 35 to 45% narrower than by G₀W₀ in our tests."], "structure": {"cell": {"a": 26.564, "b": 3.938, "c": 11.923, "beta": 106.47}, "sites": [["C", "4e", 0, 0.2366, 0.25], ["C", "8f", 0.059, 0.0973, 0.9092], ["C", "8f", 0.0994, 0.1286, 0.8543], ["C", "8f", 0.1109, 0.3536, 0.0763], ["C", "8f", 0.1466, 0.2736, 0.9153], ["C", "8f", 0.1524, 0.3889, 0.0286], ["H", "8f", 0.0128, 0.0867, 0.0916], ["H", "8f", 0.033, 0.4015, 0.249], ["H", "8f", 0.0935, 0.0405, 0.7654], ["H", "8f", 0.1145, 0.4425, 0.1646], ["H", "8f", 0.1785, 0.2967, 0.8758], ["N", "8f", 0.0114, 0.0411, 0.3564], ["N", "8f", 0.0655, 0.2109, 0.019], ["Br", "8f", 0.2153, 0.4128, 0.621]], "relaxed_in": "r²SCAN+rVV10", "starting_structure": "a measured one from the Crystallography Open Database"}, "values": {"refractive_index_at_long_wavelengths": 1.82, "electronic_permittivity": 3.33, "refractive_index_at_589_nm": 1.88, "refractive_index_at_589_nm_by_polarisation": {"along b": 1.68, "at 20° from c": 1.87, "at 36° from a": 2.08}, "birefringence_at_long_wavelengths": 0.344, "birefringence_at_589_nm": 0.392, "abbe_number": 19, "onset_of_direct_absorption_at_1_per_μm_eV": 3.84, "onset_above_band_gap_eV": 0.04, "onset_of_direct_absorption_at_10_per_μm_eV": 3.95, "direct_absorption_at_589_nm_per_μm": 0, "efficiency_of_an_ideal_solar_cell_0.5_μm_thick_by_direct_absorption_percent": 0.2}, "ground_state": {"method": "r²SCAN+rVV10", "program": "dft", "energy_above_hull_meV_per_atom": 301, "magnetic_order": "none"}, "notes_on_the_results": {"notes": ["Every transition is moved up by 0.82 eV, which makes the least direct gap 3.81 eV, as in HSE06. That is also its band gap.", "The transition across r²SCAN+rVV10's least direct gap, at the zone-boundary point k = (0.5, 0.5, 0), is forbidden or nearly so: its Kane energy 2|p|²/m is under 0.01 eV. The first transition at that point whose mean Kane energy is 1 eV or more lies 1.13 eV higher.", "Some polarisation reaches 1 per μm at 3.82 eV, and at 3.94 eV all of them do, a spread of 0.12 eV. The first polarisation lies nearly perpendicular to the ab plane and the last along a, 86° apart.", "Up to 11 eV, the mean ε₂, smoothed by 0.1 eV, has 5 peaks, of which the lowest in energy and the most prominent are 2.1 at 4.2 eV, 5.9 at 5.1 eV, 3.2 at 6.5 eV and 3.7 at 7.5 eV."]}, "run_times": {"this_property": ["HSE06 single point with band energies (54 atoms, 20 k-points, bands at 3 k-points): 32 s on 32 vCPUs (AMD EPYC).", "r²SCAN+rVV10 single point with independent-particle optics (54 atoms, 40 k-points, 20-point k-mesh for the optics, 227 bands, k·p interpolation between the k-points): 36 s on 16 vCPUs (AMD EPYC).", "r²SCAN+rVV10 single point with independent-particle optics (54 atoms, 40 k-points, 1 k-point for the optics, 78 empty bands): 26 s on 16 vCPUs (AMD EPYC).", "Together these used 34 vCPU-minutes."]}}